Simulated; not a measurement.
{"formula": "VCr4Al", "space_group": "P4/mmm", "property": "magnetic ground state among collinear orders", "method": {"name": "r²SCAN", "program": "dft", "known_error": "On metals of V to Ni other than oxides and halides in our tests, it told rightly whether a magnet has a net moment or is an antiferromagnet in 82 of 96, made strong magnets' net moments 14% too large on average, and gave moments to 13 of 22 that have no magnetic order. Its competing phases and elements may have used any of our builds. Put on one zero, their energies agreed within 0.13 meV per atom in nine of ten, but about one magnetic run in fifty ended in another state."}, "notes": ["The moments are spins alone, and a site's is that within a sphere whose radius is about 0.4 of its atom's shortest bond.", "A label such as Cr1 counts that element's sites, in the structure's order.", "The polarisation is averaged over about 0.1 eV.", "Moments that are too large can reverse the polarisation's sign, as they do in iron.", "r²SCAN puts the magnetic metals Cr, Fe and Co too low in energy beside many of their compounds, so one that has been made can seem unstable, most of all where that element is among its competing phases.", "In our tests r²SCAN made most magnetic metals' net moments too large, a few by over half. A weak moment can be several times too large, and even a large one may not be real.", "r²SCAN's large moments on Cr made several metals' volumes over 5% too large in our tests."], "caution": "Some of these results are doubtful; see the notes after them.", "values": {"magnetic_order": "ferrimagnetic", "kind_of_order_is_decided_in_this_method": true, "net_moment_μB_per_formula_unit": 2.75, "magnetisation_T": 0.4, "site_moments_μB": {"V": 1.53, "Cr1": 2.53, "Cr2": -2.11, "Al": -0.07}, "spin_polarisation_at_fermi_level_percent": 32, "list_of_orders": [{"order": "the ground state's order (spins opposed in all of the Cr1–Cr2 pairs at 2.52 Å, all of the Cr2–V pairs at 2.60 Å, none of the V–V pairs at 2.98 Å, none of the Cr1–Cr1 pairs at 2.98 Å and none at 3.17 Å)", "energy_meV_per_magnetic_atom": 0}, {"order": "spins opposed in all of the Cr1–Cr2 pairs at 2.52 Å, all of the Cr2–V pairs at 2.60 Å, none of the V–V pairs at 2.98 Å, none of the Cr1–Cr1 pairs at 2.98 Å and all at 3.17 Å", "energy_meV_per_magnetic_atom": 50}, {"order": "spins opposed in all of the Cr1–Cr2 pairs at 2.52 Å, none of the Cr1–Cr1 pairs at 2.98 Å and all at 3.17 Å (no moment on V)", "energy_meV_per_magnetic_atom": 129}]}, "structure": {"cell": {"a": 2.98, "c": 8.987}, "sites": [["V", "1a", 0, 0, 0], ["Cr", "2g", 0, 0, 0.3234], ["Cr", "2h", 0.5, 0.5, 0.1686], ["Al", "1d", 0.5, 0.5, 0.5]], "relaxed_in": "r²SCAN", "starting_structure": "a calculated one from the Alexandria database"}, "ground_state": {"method": "r²SCAN", "program": "dft", "energy_above_hull_meV_per_atom": 65}, "notes_on_the_results": {"notes": ["By their coarse meshes of k-points, the list's energies can be several meV off.", "Spins are opposed in all of the Cr1–Cr2 pairs at 2.52 Å and in all of the Cr2–V pairs at 2.60 Å.", "This is the lowest state found from 29 collinear starts. The list's distances and energies, per V or Cr atom, are from rougher runs with fewer k-points, on the structure relaxed from parallel spins. Some spins of a parallel start turned over by themselves, so there is no relaxed parallel state to compare with. The list leaves out further states, from +259 up."]}}